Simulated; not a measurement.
{"formula": "NaI", "space_group": "Fm-3m", "property": "relaxed structure and ground state", "method": {"name": "SCAN", "program": "VASP 6.6.1", "in_general": "The crystal is relaxed with density functional theory in VASP, a plane-wave PAW code, using SCAN, a meta-GGA functional, with spin. DFT starts from a learned potential's guess (PET-MAD or PET-OMat) where that lies near the starting structure, and from the starting structure too where the guess goes far. A few collinear magnetic orders are tried wherever a moment survives, and the relaxation keeps the starting symmetry unless such an order lowers it. All this is at 0 K, for perfectly ordered crystals, without zero-point energy, spin–orbit coupling, a Hubbard U or long-range dispersion forces. VASP gives the energies, forces and stresses, and our own optimiser moves the atoms and the cell, with the stress corrected for the finite cutoff.", "caveats": ["Spin–orbit coupling, which is left out, may narrow this gap. In our tests on 207 iodides, pooled over methods from PBE and r²SCAN to hybrids and G₀W₀, it took 0.2 eV off the gap in the median, and up to 0.5."]}, "values": {"volume_Å3_per_atom": 33.29, "density_g_per_cm3": 3.74, "formation_energy_eV_per_atom": -1.446, "band_gap_eV": 4.44, "least_direct_gap_eV": 4.44, "magnetic_order": "none"}, "structure": {"cell": {"a": 6.434}, "sites": [["Na", "4a", 0, 0, 0], ["I", "4b", 0.5, 0.5, 0.5]], "relaxed_in": "SCAN", "starting_structure": "a measured one from the Crystallography Open Database", "before_relaxation": {"space_group": "Fm-3m", "cell": {"a": 6.473}, "sites": [["Na", "4a", 0, 0, 0], ["I", "4b", 0.5, 0.5, 0.5]]}}, "measured": ["Measured at an unlisted temperature: a = 6.473 Å (Wyckoff, Crystal Structures, volume 1, 1963; COD 9008681). The relaxed volume is 1.8% smaller."], "notes_on_the_results": {"notes": ["Relaxed NaI: space group Fm-3m, 2 atoms in the primitive cell, 33.29 Å³ per atom, 3.74 g/cm³", "Neighbours: Na has 6 I at 3.22 Å [NaI₆ octahedron]. I has 6 Na at 3.22 Å.", "Formation energy: −1.446 eV per atom, from bcc Na (space group Im-3m) and solid I₂ (space group Cmce).", "Magnetism: no moments survive from a start with parallel spins.", "Band gap (SCAN): 4.44 eV, direct, at Γ. Spin–orbit coupling, which is left out, may narrow this gap. In our tests on 207 iodides, pooled over methods from PBE and r²SCAN to hybrids and G₀W₀, it took 0.2 eV off the gap in the median, and up to 0.5."]}, "run_times": {"this_calculation": ["VASP, SCAN single point, 2 runs (2 atoms): 25 s (4×4×4 k-mesh, spin-polarised, light settings) and 29 s (7×7×7 k-mesh) on 4 vCPUs (Intel Xeon).", "The learned potential PET-OMat, finite-difference Hessian to precondition DFT's relaxation (2 atoms): 7 s on 4 vCPUs (AMD EPYC).", "VASP, SCAN relaxation (2 atoms, 4×4×4 k-mesh, 3 steps): 64 s on 4 vCPUs (Intel Xeon).", "VASP, SCAN single point with band energies (2 atoms, 5×5×5 k-mesh, bands at 49 k-points): 87 s on 4 vCPUs (Intel Xeon).", "Together these used 14 vCPU-minutes."]}}